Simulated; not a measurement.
{"formula": "Ga4SnS7", "space_group": "Pc", "property": "an insulator's quasiparticle gap, as photoemission measures it", "method": {"name": "a repeat of G₀W₀, starting from the crystal as relaxed in r²SCAN", "program": "VASP 6.6.1", "settings": {"start": "r²SCAN"}, "as_run": ["G₀W₀ was repeated only on a coarser k-mesh and with the smaller bases, with no estimate of the repeat's own error. The corrections for finer meshes and for the largest basis are our DFT code's in both results, and are unchecked."], "by_quantity": ["band gap, least direct gap: G₀W₀ from r²SCAN"], "the_first_calculation_in_general": "One step of many-body perturbation theory corrects a starting functional's band edges for screened exchange and correlation. Excitons, phonons and spin–orbit coupling, which usually lower absorption edges, are left out. Started from r²SCAN it averaged 0.1 eV above 24 simple solids' measured gaps, and started from HSE06 0.3, scattering by 0.2. From r²SCAN, shallow filled d levels left gaps too narrow, by 1.4 eV in CuCl and 0.5 in ZnO, probably partly because our basis is incomplete. Our DFT code calculates the quasiparticle levels. Our own scripts extrapolate them in plane waves and k-points, interpolate the corrections onto the crystal's denser bands, and for heavy atoms may estimate spin–orbit coupling from its effect in r²SCAN."}, "caution": "Some of these results are doubtful; see the notes after them.", "structure": {"cell": {"a": 7.31, "b": 6.42, "c": 12.515, "beta": 106.36}, "sites": [["Ga", "2a", 0, 0.0605, 0], ["Ga", "2a", 0.2491, 0.4251, 0.508], ["Ga", "2a", 0.3703, 0.2469, 0.2424], ["Ga", "2a", 0.5044, 0.0726, 0.0022], ["Sn", "2a", 0.8489, 0.3677, 0.1984], ["S", "2a", 0.0916, 0.0642, 0.1915], ["S", "2a", 0.2163, 0.2435, 0.9294], ["S", "2a", 0.3629, 0.4198, 0.6924], ["S", "2a", 0.4771, 0.2628, 0.4367], ["S", "2a", 0.6029, 0.0608, 0.1935], ["S", "2a", 0.7325, 0.2586, 0.9565], ["S", "2a", 0.9626, 0.2702, 0.4358]], "relaxed_in": "r²SCAN", "starting_structure": "a measured one from the Crystallography Open Database"}, "values": {"band_gap_by_G₀W₀_from_r²SCAN_in_eV": 3.76, "least_direct_gap_by_G₀W₀_from_r²SCAN_in_eV": 3.96, "excess_of_the_least_direct_gap_over_the_band_gap_by_G₀W₀_from_r²SCAN_in_eV": 0.2}, "notes_on_the_results": {"notes": ["VASP repeated G₀W₀ from r²SCAN on the ground state's structure, with its own PAW files, on 2 k-points. A band edge lies off that mesh, so the two codes are taken to differ there as they do on it. VASP also repeated the runs that extrapolate the basis, up to a cutoff of 165 eV in the screening, on a coarse mesh. The corrections for finer meshes and higher cutoffs are our DFT code's.", "Band gap by G₀W₀: 3.76 eV with VASP's runs in place of those of our DFT code, against 3.75 from our DFT code alone. The least direct gap is 3.96 eV, against 3.95.", "G₀W₀ was repeated only on a coarser k-mesh and with the smaller bases, with no estimate of the repeat's own error. The corrections for finer meshes and for the largest basis are our DFT code's in both results, and are unchecked."]}, "run_times": {"this_calculation": ["VASP, G₀W₀@r²SCAN quasiparticle energies with their ground state (24 atoms, 2 k-points, 1,424 bands, 100 eV screening cutoff): 24 min on 16 vCPUs (AMD EPYC).", "VASP, G₀W₀@r²SCAN quasiparticle energies with their ground state, 2 runs (24 atoms, 2 k-points): 13 min (1,500 bands, 105 eV screening cutoff) and 40 min (2,880 bands, 165 eV screening cutoff) on 60 vCPUs (Intel Xeon).", "Together these used 60 vCPU-hours."]}}